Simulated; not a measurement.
{"subject": "Segregation of S in place of Si to the coincidence interface of C54 TiSi2(001) with Ti-terminated TiN(111)", "series": ["Guests in place of Si at the coincidence interface of C54 TiSi2(001) with Ti-terminated TiN(111), in which the guest changes", "S in place of Si at the interfaces of TiSi2 (C54), in which the other material or the faces that meet changes"], "method": "Plane-wave PAW r²SCAN, at a cutoff of 510 eV, with no spin–orbit coupling, zero-point energy or entropy. The periodic cell has 259 sites and one guest for every 1.38 nm² of the interface, 12.6 Å from its images. Its size is fixed, and its second interface, whose atoms are held, is 13.0 Å away across the TiSi2. The learned potential PET-MAD proposed forms at the interface from 113 starts. r²SCAN relaxed 7 of those forms, mostly the likeliest to be lowest. The perfect crystal, in a cell of 96 sites, was searched likewise. Throughout, the perfect crystal included, the guest replaces one Si atom. It may prefer another sort of site, which isn't compared here. A guest beside a vacancy wasn't tried, and a large one may lie lower there. Nor was it tried on the sites of the TiN or inside that, where it may lie lower. Relaxations ran to 0.015 eV/Å, looser than the program's default, on 4 k-points with a Gaussian smearing of 0.25 eV. Each energy is a single point on 19 k-points, at a smearing of 0.15 eV, with a search for lower electronic states, extrapolated to no smearing. In those the program solves a few k-points and interpolates to the rest, which isn't its default, and the search's trials take a coarser mesh. The other cells' meshes are about as dense. The other methods are such single points on r²SCAN's lowest structures, scaled to their own volume of TiSi2: PBEsol (480 eV, lengths × 0.996) and RPBE (480 eV, lengths × 1.0114). Neighbours are an element's atoms up to 1.25 times as far as its nearest. A Bader charge is left out where the program warned that the basins are ill-defined. A segregation energy is a form's energy less that of the guest's lowest form in the perfect crystal, so a negative one means that the interface binds it. Whether the guest would dissolve or precipitate isn't tested.", "known_errors": "In our tests on 6 cases at interfaces, twice the area moved the lowest segregation energy by 0.04 eV on average (8% of the mean size, and at most 0.11 eV), and the change in the work of separation by 0.07 eV on average (8% of the mean size, and at most 0.18 eV). Harder searches on other potentials found a form over 0.05 eV lower, in the bulk or at the interface, in none of 20 random cases, and on the faces in 4 of 20. None of those tests had a compound wire or SiO2. ", "lab_check": "Too few measurements could be compared to pass or fail our segregation energies at interfaces. Against the only one, a loosely measured enthalpy at Al's interface with Al₂O₃, r²SCAN bound the guest too weakly, by 57% of the measured size.", "clean_interface": {"method": "r²SCAN", "surface_cells_of_wire_and_partner": [7, 19], "angle_between_their_shortest_lattice_vectors_deg": 4.2, "wire_strain_percent": 0, "partner_principal_strains_percent": [-3.1, -3.6], "wire_thickness_A": 13.0, "partner_thickness_A": 9.7, "wire_atoms_in_a_full_layer": 21, "wire_atoms_added_at_the_interface": 0, "wires_outer_layers": [{"atoms": 21, "spacing_from_the_partners_first_layer_A": 2.31}], "pairs_across_the_interface": {"Si-N": {"shortest_A": 3.43}, "Si-Ti": {"shortest_A": 2.47, "within_3.25_A": {"pairs_per_nm2": 26.2, "mean_A": 2.76}}, "Ti-N": {"shortest_A": 3.65}, "Ti-Ti": {"shortest_A": 2.58, "within_3.84_A": {"pairs_per_nm2": 21.8, "mean_A": 3.21}}}, "work_of_separation_J_m2": 3.96, "work_of_parting_one_layer_within_the_wire_J_m2": 2.94, "doubts": ["Some of these results are doubtful; see the notes after them."], "found_by": "learned potentials' searches over translations and the number of the wire's formula units, with the lowest forms relaxed in r²SCAN. The orientation and termination were chosen, and the interface was kept sharp.", "notes_on_the_results": {"doubts": ["It has an electronic state 0.27 eV a cell below the one in which it was relaxed."]}}, "doubts": ["Some of these results are doubtful; see the notes after them."], "in_the_perfect_crystal": [{"form": "in place of Si", "r²SCAN": {"site_without_the_guest": {"neighbours": "5 Si at a mean 2.66 Å and 5 Ti at a mean 2.67 Å", "Voronoi_volume_A3": 13.9}, "guest_to_neighbours_A": {"Ti": [2.47, 2.48, 2.66, 2.66, 2.74], "Si": [2.63, 2.64, 2.71, 2.92, 2.92, 3.22, 3.22, 3.24, 3.25]}, "guest_Voronoi_volume_A3": 14.2, "largest_move_of_the_host_A": 0.13, "guest_Bader_charge_e": -1.15, "guest_Hirshfeld_moment_muB": 0.0}, "PBEsol": {"guest_Hirshfeld_moment_muB": 0.0}, "RPBE": {"guest_Hirshfeld_moment_muB": 0.0}}], "at_the_interface": [{"form": "in place of Si, 1.4 Å from the plane", "such_places_per_nm2": 0.73, "r²SCAN": {"site_without_the_guest": {"neighbours": "5 Si at a mean 2.76 Å and 5 Ti at a mean 2.60 Å", "Voronoi_volume_A3": 14.2}, "guest_to_neighbours_A": {"Ti": [2.41, 2.41, 2.48, 2.48, 2.56], "Si": [2.48, 2.96, 3.01]}, "guest_Voronoi_volume_A3": 14.1, "largest_move_of_the_host_A": 0.36, "guest_Hirshfeld_moment_muB": 0.0, "segregation_energy_eV": -1.29}, "PBEsol": {"guest_Hirshfeld_moment_muB": 0.0}, "RPBE": {"guest_Hirshfeld_moment_muB": 0.0}}, {"form": "in place of Si, 1.4 Å from the plane", "such_places_per_nm2": 0.73, "r²SCAN": {"site_without_the_guest": {"neighbours": "4 Si at a mean 2.64 Å and 5 Ti at a mean 2.62 Å", "Voronoi_volume_A3": 14.0}, "guest_to_neighbours_A": {"Ti": [2.4, 2.41, 2.52, 2.54, 2.62], "Si": [2.49, 2.89, 2.94, 3.06]}, "guest_Voronoi_volume_A3": 14.1, "largest_move_of_the_host_A": 0.3, "guest_Bader_charge_e": -1.33, "guest_Hirshfeld_moment_muB": 0.0, "segregation_energy_eV": -1.08}}, {"form": "in place of Si, 1.3 Å from the plane", "such_places_per_nm2": 0.73, "r²SCAN": {"site_without_the_guest": {"neighbours": "7 Ti at a mean 2.76 Å and 4 Si at a mean 2.81 Å", "Voronoi_volume_A3": 15.2}, "guest_off_that_site_A": 0.67, "guest_to_neighbours_A": {"Ti": [2.4, 2.41, 2.52, 2.53, 2.58], "Si": [2.71, 2.86, 2.97, 3.1, 3.19, 3.19]}, "guest_Voronoi_volume_A3": 14.6, "largest_move_of_the_host_A": 0.57, "guest_Bader_charge_e": -1.28, "guest_Hirshfeld_moment_muB": 0.0, "segregation_energy_eV": -0.56}}, {"form": "in place of Si, 1.4 Å from the plane", "such_places_per_nm2": 0.73, "r²SCAN": {"site_without_the_guest": {"neighbours": "6 Ti at a mean 2.75 Å and 5 Si at a mean 2.78 Å", "Voronoi_volume_A3": 14.9}, "guest_off_that_site_A": 0.63, "guest_to_neighbours_A": {"Ti": [2.4, 2.42, 2.44, 2.53, 2.55], "Si": [2.59, 2.97, 2.97, 2.99, 3.16]}, "guest_Voronoi_volume_A3": 14.3, "largest_move_of_the_host_A": 1.03, "guest_Bader_charge_e": -1.31, "guest_Hirshfeld_moment_muB": 0.0, "segregation_energy_eV": -0.52}}, {"form": "in place of Si, 1.1 Å from the plane", "such_places_per_nm2": 0.73, "r²SCAN": {"site_without_the_guest": {"neighbours": "4 Si at a mean 2.83 Å, 7 Ti at a mean 2.70 Å and 2 N at a mean 3.85 Å", "Voronoi_volume_A3": 14.7}, "guest_to_neighbours_A": {"Ti": [2.52, 2.52, 2.53, 2.58, 2.58, 2.64, 2.73], "Si": [2.98, 2.99, 3.06, 3.07, 3.39, 3.44], "N": [3.3]}, "guest_Voronoi_volume_A3": 14.5, "largest_move_of_the_host_A": 0.33, "guest_Bader_charge_e": -1.37, "guest_Hirshfeld_moment_muB": 0.01, "segregation_energy_eV": -0.51}}, {"form": "in place of Si, 1.0 Å from the plane (the roomiest site)", "such_places_per_nm2": 0.73, "r²SCAN": {"site_without_the_guest": {"neighbours": "7 Ti at a mean 2.76 Å, 4 Si at a mean 2.81 Å and 3 N at a mean 3.95 Å", "Voronoi_volume_A3": 15.2}, "guest_off_that_site_A": 0.35, "guest_to_neighbours_A": {"Ti": [2.43, 2.51, 2.51, 2.55, 2.61], "Si": [2.75, 2.94, 2.99, 3.18, 3.27, 3.27]}, "guest_Voronoi_volume_A3": 15.1, "largest_move_of_the_host_A": 0.27, "guest_Hirshfeld_moment_muB": 0.0, "segregation_energy_eV": -0.42}}, {"form": "in place of Si, 3.4 Å from the plane (the tightest site)", "such_places_per_nm2": 0.73, "r²SCAN": {"site_without_the_guest": {"neighbours": "5 Si at a mean 2.61 Å and 5 Ti at a mean 2.67 Å", "Voronoi_volume_A3": 13.6}, "guest_to_neighbours_A": {"Ti": [2.4, 2.47, 2.6, 2.67, 2.73], "Si": [2.61, 2.73, 2.89, 2.91, 3.15, 3.18, 3.25]}, "guest_Voronoi_volume_A3": 14.8, "largest_move_of_the_host_A": 1.0, "guest_Bader_charge_e": -1.18, "guest_Hirshfeld_moment_muB": 0.0, "segregation_energy_eV": -0.19}}], "lowest_form": {"segregation_energy_eV": {"r²SCAN": -1.29, "PBEsol": -1.17, "RPBE": -1.19}, "agreement": "The methods agree on the sign. In r²SCAN, PBEsol and RPBE the interface binds the guest. They span 0.12 eV, or 9% of the largest."}, "cohesion": {"method": "The cell is parted between its two materials by 13 Å of vacuum, with a dipole correction, and relaxed. The change in the work of separation is the guest's energy on the faces less that in its lowest form at the interface (Rice and Wang's measure), so a positive one strengthens it and a negative one embrittles it. This is ideal brittle parting, with no plasticity, and it matters only as far as the guest gathers there. r²SCAN relaxed 8 of the potential's forms on the faces. The two materials stay joined at the cell's second interface.", "lab_check": "This sort missed its lab check, of the sign of a guest's effect on adhesion. With the guest in the lowest form that counted on either face, r²SCAN (in some cases r²SCAN+rVV10) had the right sign in 12 of 13 cases where it lowers a measured adhesion, and in 6 of 11 where it raises one (3 of 11 before we found values on oxides' faces unsound, and stopped counting them). With the guest kept on the wire's face those were 9 of 13 and 9 of 11. Most of the measurements are loose, and a bare face can be far more reactive than a real one.", "doubts": ["Some of these results are doubtful; see the notes after them."], "with_the_guest_on_the_face_of_the_wire": {"form": "1.3 Å beyond the outermost plane of the face of TiSi2, with one Si site left empty 1.9 Å away", "r²SCAN": {"site_without_the_guest": {"neighbours": "3 Si at a mean 2.54 Å and 4 Ti at a mean 2.74 Å"}, "guest_off_that_site_A": 1.95, "guest_to_neighbours_A": {"Si": [2.13], "Ti": [2.55, 2.65]}, "largest_move_of_the_host_A": 0.44, "guest_Bader_charge_e": -1.34, "guest_Hirshfeld_moment_muB": 0.0, "change_in_work_function_eV": 0.22, "segregation_energy_eV": -1.82}, "PBEsol": {"guest_Hirshfeld_moment_muB": 0.0}, "RPBE": {"guest_Hirshfeld_moment_muB": 0.0}, "change_in_work_of_separation_eV_per_guest": {"r²SCAN": -0.52, "PBEsol": 0.01, "RPBE": -0.59}, "at_this_coverage": {"r²SCAN": {"J_m2": -0.06, "percent_of_the_clean_work": -1.5}}, "agreement": "In r²SCAN and RPBE it lowers the work of this parting, which isn't the easiest. In PBEsol the value is within 0.05 eV of zero. They span 0.60 eV, or 102% of the largest."}, "with_the_guest_on_the_face_of_the_other_material": {"form": "1.8 Å beyond the outermost plane of the face of TiN, with one Si site left empty on the other face", "r²SCAN": {"site_without_the_guest": {"neighbours": "3 Si at a mean 2.63 Å and 4 Ti at a mean 2.69 Å"}, "guest_to_neighbours_A": {"Ti": [2.42, 2.42, 2.42], "N": [2.98]}, "largest_move_of_the_host_A": 0.34, "guest_Bader_charge_e": -1.17, "guest_Hirshfeld_moment_muB": 0.11, "change_in_work_function_eV": 0.1, "segregation_energy_eV": -2.88}, "PBEsol": {"guest_Hirshfeld_moment_muB": 0.04}, "RPBE": {"guest_Hirshfeld_moment_muB": 0.09}, "change_in_work_of_separation_eV_per_guest": {"r²SCAN": -1.58, "PBEsol": -1.12, "RPBE": -1.66}, "at_this_coverage": {"r²SCAN": {"J_m2": -0.18, "percent_of_the_clean_work": -4.6}}, "agreement": "The methods agree on the sign. In r²SCAN, PBEsol and RPBE it lowers the work of separation of the interface. They span 0.54 eV, or 33% of the largest."}, "notes_on_the_results": {"doubts": ["In r²SCAN, PBEsol and RPBE, on the faces, the cell without the guest is magnetic, and the guest can change its moments.", "The clean TiSi2 parts more easily within itself, so this isn't where the joint would break, and its own atoms may also gain by staying on the other face."]}}, "structure": {"about": "The lowest form at the interface, relaxed in r²SCAN, in Å, from the guest outwards. The interface is normal to z.", "cell": [[11.873, 4.132, 0.0], [2.315, 12.397, 0.0], [-0.488, -0.307, 22.745]], "atoms": "S 0.00 0.00 0.00; Ti -0.19 0.02 2.40; Ti 1.29 -0.67 -1.92; Si -1.11 0.81 -2.06; Ti 2.14 1.24 0.12; Ti -0.01 -2.48 0.15; Ti -2.17 1.36 0.14; Si -2.61 -1.33 0.43; Si 2.54 -1.56 0.38; Si -1.19 -2.08 -1.99; Si 0.05 3.10 0.46; Si 1.27 2.14 -2.03; Ti 2.76 -0.18 2.55; Ti 1.11 -2.59 2.59; Ti 1.45 2.46 2.56; Ti -1.81 -2.40 2.55; Ti -3.45 -0.64 -1.87; Ti -1.46 2.64 2.60; N 1.20 -0.90 3.70; Ti -3.06 0.22 2.61; N -0.05 1.68 3.71; Si 1.37 -3.40 -1.82; Ti -1.06 3.48 -1.89; N -1.66 -0.71 3.73; Si 3.65 0.77 -1.89; Ti -1.06 -0.65 -4.08; Si 1.34 0.74 -4.08; Si -3.45 2.10 -1.99; Si 4.50 0.26 0.41; Si -2.23 -3.99 0.40; Si 3.67 -2.02 -1.90; Si -4.60 0.12 0.39; Si -2.34 3.99 0.39; Si 2.53 3.90 0.29; Si 1.30 -2.06 -4.05; Si -1.09 2.16 -4.12; N 2.81 1.48 3.74; Si 2.79 -4.09 0.36; N -0.41 -3.30 3.77; N -2.97 1.91 3.74; Si -3.40 -3.40 -1.85; Ti 1.31 0.74 4.94; Ti -1.01 -4.78 -1.81; Ti -0.30 -1.63 4.96; Ti -1.55 0.97 4.95; Si -3.41 0.72 -4.06; Si -0.98 -3.42 -4.02; Si -4.60 2.82 -0.03; Si 1.38 4.88 -1.88; Ti 4.32 2.13 2.50; Ti 3.69 3.50 -1.95; Ti 3.92 -2.82 2.56; Si 0.48 -5.44 0.38; Ti 3.71 -0.64 -4.05; Ti 1.31 3.53 -4.08; Ti -0.62 -4.93 2.59; Ti -4.79 -2.92 0.20; N 4.09 -1.14 3.73; Ti 0.15 4.99 2.69; Si -3.48 -2.06 -4.01; Ti -4.31 2.85 2.44; Ti 5.03 -2.71 0.12; N 2.45 -3.55 3.77; Ti -4.65 -2.11 2.66; Ti 0.23 5.76 0.21; N 1.57 4.09 3.76; Si 5.00 2.99 0.23; Si 3.66 2.10 -4.06; N -1.36 4.30 3.77; N -3.29 -3.09 3.78; Ti 2.58 -1.87 4.97; N -4.57 -0.47 3.79; Ti 0.05 3.36 4.99; Ti -3.18 -1.41 5.01; N -0.18 0.02 6.24; Ti 3.03 4.90 2.53; Si 0.18 -1.31 -6.17; Ti 0.14 1.44 -6.21; Ti 1.36 -4.77 -4.02; Ti -3.41 -4.77 2.56; Ti -3.45 3.51 -4.11; Si -1.03 4.90 -4.06; Si 3.77 -3.35 -4.09; Ti 4.20 0.53 4.96; Ti 2.92 3.15 4.97; Si -2.27 0.06 -6.18; Si 5.97 2.09 -1.90; Ti 0.96 -4.25 4.99; Si 2.49 0.03 -6.18; Ti -1.93 -4.03 5.00; Ti -2.85 3.57 4.95; Ti -4.47 1.18 4.97; N 2.69 -0.19 6.24; N 1.43 2.41 6.25; N 1.07 -2.58 6.25; N -1.46 2.63 6.23; N 4.40 3.85 3.72; N -1.79 -2.37 6.26; N 5.70 1.25 3.74; N -3.07 0.24 6.25; Ti -2.23 -2.72 -6.13; Ti -3.41 -4.78 -4.03; N -2.05 -5.71 3.80; Si -4.53 -5.57 0.36; Si -2.21 2.84 -6.24; Ti 2.52 -2.71 -6.21; Si 2.54 2.81 -6.18; Si -3.44 -6.19 -1.87; Si 3.71 4.89 -4.06; Si 0.11 -4.14 -6.15; Si 3.65 6.22 -1.89; Ti 4.96 5.60 0.16; Si 0.07 4.19 -6.23; Si 1.25 6.24 -4.02; Ti 1.19 -0.91 7.54; Ti -0.07 1.69 7.51; Ti 3.83 -4.49 4.95; Ti -5.83 -4.78 -1.80; Ti -1.68 -0.70 7.54; Si -4.58 -1.34 -6.16; Ti 1.66 5.75 5.00; Si -5.75 -3.41 -4.02; Ti -4.62 1.43 -6.17; Ti 5.89 4.55 2.57; N 3.95 -2.81 6.23; Ti -4.80 -3.82 4.98; N 4.30 2.20 6.25; Ti 4.89 1.40 -6.17; N -0.54 -4.97 6.27; N 0.16 5.03 6.26; Si 4.94 -1.33 -6.22; Si 6.10 4.88 -1.96; Ti 6.06 3.47 -4.05; N -4.68 -2.15 6.26; N -4.35 2.85 6.24; Ti -6.21 -4.58 2.56; N 3.12 6.50 3.77; Ti 2.81 1.47 7.53; Ti 5.80 2.93 4.99; Ti -0.42 -3.30 7.56; N -4.90 -5.49 3.78; Ti -2.97 1.89 7.50; Si 0.09 0.02 -8.29; N 3.04 4.80 6.26; Si -2.18 -5.46 -6.20; N -3.41 -4.75 6.26; Ti 4.06 -1.13 7.50; Si -2.24 -1.32 -8.24; Ti 2.45 -3.53 7.52; Ti 2.49 5.56 -6.19; Ti 0.17 -2.74 -8.25; Ti 4.53 5.52 4.97; Ti 1.53 4.08 7.53; Ti -1.34 4.30 7.51; Si -4.65 -4.12 -6.18; Ti 2.51 1.42 -8.28; Ti -2.23 1.42 -8.37; Ti -3.30 -3.09 7.55; Si 2.54 -1.30 -8.34; Si 0.20 2.82 -8.37; Ti -4.59 -0.49 7.56; Si 4.85 4.16 -6.16; Ti -3.55 -6.43 5.00; N -1.57 0.95 8.71; Ti 4.61 7.18 2.58; N 1.32 0.77 8.79; N -0.31 -1.63 8.80; Ti -5.03 -7.12 2.54; N 2.60 -1.89 8.73; N 0.04 3.37 8.74; Si -5.82 -6.15 -4.05; N -3.18 -1.42 8.77; N 6.04 6.25 3.71; Si -4.61 0.02 -8.25; Si -2.28 -4.07 -8.28; Si 6.02 6.23 -4.07; Ti 4.42 3.87 7.56; Si 2.50 4.14 -8.33; Si 2.50 -4.09 -8.37; Si -2.30 4.17 -8.39; Si -5.69 -7.54 -1.97; Si 4.83 0.04 -8.36; Ti -2.04 -5.70 7.55; N 4.15 0.52 8.75; N 2.92 3.13 8.75; N 5.91 4.58 6.26; N 0.96 -4.24 8.74; N -2.85 3.57 8.71; N -1.92 -4.03 8.79; Si -4.57 2.78 -8.32; N -4.47 1.20 8.76; Ti -4.61 -2.71 -8.35; Ti 6.04 7.65 -1.99; Ti -0.17 0.07 9.96; N -6.31 -4.54 6.23; Si 0.21 -5.47 -8.34; Si 4.94 2.80 -8.26; Ti 0.15 5.56 -8.44; Ti 4.88 -2.70 -8.44; Ti -6.20 -2.87 7.51; Ti -6.42 -6.21 4.95; Ti -1.48 2.61 9.80; Ti -4.59 -6.84 -6.22; Ti 1.12 -2.57 9.94; Ti 2.69 -0.29 9.99; Ti -3.08 0.27 9.90; Ti 1.41 2.49 9.98; Ti 3.15 6.48 7.53; Si -1.09 -2.07 -10.22; Ti 1.23 -0.69 -10.39; Ti -1.83 -2.37 10.06; Ti -4.92 -5.48 7.50; Si 4.90 6.98 -6.17; N 3.82 -4.49 8.73; N 4.65 7.19 6.25; N 1.63 5.75 8.77; N -4.78 -3.82 8.73; Si -1.08 0.77 -10.62; Si 1.27 1.95 -10.48; N -5.05 -7.16 6.24; N -6.54 -7.89 3.72; N 5.78 2.93 8.80; Ti -3.42 -0.63 -10.39; Si -4.55 -5.44 -8.37; Ti 4.28 2.15 9.96; Ti 4.03 -2.85 9.92; Ti 4.85 5.58 -8.27; Ti -1.00 3.62 -10.46; Ti -0.51 -4.97 9.95; Ti 0.06 5.06 9.93; Si 3.72 0.93 -10.48; Ti -4.69 -2.17 9.92; Si 1.16 -3.45 -10.58; Ti -4.33 2.90 9.96; Si -3.37 2.01 -10.61; N 4.53 5.51 8.81; Si 3.44 -1.94 -10.62; N -3.57 -6.42 8.71; Ti 2.96 4.78 9.96; Ti -1.14 -4.79 -10.37; Ti 6.03 6.25 7.54; Ti -3.44 -4.81 9.97; Si -3.40 -3.26 -10.61; Ti 3.85 3.56 -10.37; Si 1.61 4.72 -10.63; Si -5.74 -2.13 -10.63; N -6.41 -6.21 8.70; Ti -6.30 -4.52 9.79; Ti 5.96 4.59 10.06; Si 7.18 8.32 -6.24; Ti -6.54 -7.88 7.50; Si -3.43 -6.09 -10.60; Si 6.14 4.95 -10.23; Si 3.81 6.36 -10.60; Ti -5.85 -4.89 -10.46; Ti 4.61 7.18 9.91; Ti -5.05 -7.16 9.94; Si -5.74 -7.58 -10.64; Ti 6.17 7.62 -10.41"}, "notes_on_the_results": {"doubts": ["In r²SCAN, at the interface, the final single point has forces of up to 0.34 eV/Å, so the form may lie somewhat lower.", "In r²SCAN, PBEsol and RPBE, at the interface, the cell without the guest is magnetic, which may be an artefact."]}, "run_times": ["relaxations with the learned potential PET-MAD, which propose the guest's sites, 3 runs (96 to 259 atoms): 54 to 1,748 s each on 16 vCPUs (Intel Xeon).", "r²SCAN relaxation, 2 runs (96 atoms): 71 to 152 s each on 8 vCPUs (AMD EPYC, Intel Xeon).", "r²SCAN single point, with a search for lower electronic states, in the DFT code, 2 runs (96 atoms): 318 to 828 s each on 8 vCPUs (AMD EPYC, Intel Xeon).", "PBEsol stresses of the perfect crystal, for its lattice, in the DFT code (6 atoms): 76 s on 16 vCPUs (AMD EPYC).", "PBEsol single point, with a search for lower electronic states, in the DFT code, 2 runs (96 atoms): 182 to 1,038 s each on 8 vCPUs (AMD EPYC, Intel Xeon).", "RPBE stresses of the perfect crystal, for its lattice, in the DFT code (6 atoms): 59 s on 16 vCPUs (AMD EPYC).", "RPBE single point, with a search for lower electronic states, in the DFT code, 2 runs (96 atoms): 148 to 357 s each on 8 vCPUs (AMD EPYC, Intel Xeon).", "r²SCAN relaxation, 3 runs (259 atoms): 17 to 73 s each on one H200.", "r²SCAN relaxation, 10 runs (259 atoms): 387 to 696 s each on 16 vCPUs (AMD EPYC, Intel Xeon).", "r²SCAN single point, with a search for lower electronic states, in the DFT code, 9 runs (259 atoms): 97 to 221 s each on one H200.", "PBEsol single point, with a search for lower electronic states, in the DFT code, 3 runs (259 atoms): 117 to 216 s each on one H200.", "RPBE single point, with a search for lower electronic states, in the DFT code, 3 runs (259 atoms): 80 to 159 s each on one H200.", "r²SCAN relaxation, 10 runs (259 atoms): 1,213 to 4,612 s each on 32 vCPUs (AMD EPYC, AMD EPYC 9755, Intel Xeon).", "r²SCAN relaxation, in which at least one calculation stopped for want of memory: 5,313 s on 32 vCPUs (Intel Xeon).", "r²SCAN relaxation, 2 runs (259 atoms): 100 to 177 s each on one H100.", "r²SCAN single point, with a search for lower electronic states, in the DFT code, 2 runs (259 atoms): 113 to 131 s each on one H100.", "PBEsol single point, with a search for lower electronic states, in the DFT code, 2 runs (259 atoms): 193 to 200 s each on one H100.", "RPBE single point, with a search for lower electronic states, in the DFT code, 2 runs (259 atoms): 58 to 68 s each on one H100."]}